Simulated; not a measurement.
{"fragment": "SiH2I", "formula": "SiH2I", "covered_by": "Si*, 14 in the cell, or 13.4 a nm²", "face": "δ-Ni₂Si(100)", "about": "Part of a network of reactions for the thermal atomic layer deposition of Ni2Si on itself. The slab was cut from the crystal at rev-vdW-DF2's lattice (a = 5.016, b = 3.715, c = 7.040 Å), and is 6.9 Å thick, with its lowest 44% of atoms held and Ni outermost. In rev-vdW-DF2 it had the lowest surface energy, by only 1 to 3%, of 57 endings of 9 low-index faces that aren't polar, each in its smallest cell, at chemical potentials midway between those of the film's equilibria with its two neighbouring solids. In rev-vdW-DF2's tests of this slab with Cl, CO and an adatom, a finer k-mesh than the energies' moved an energy of adsorption by up to 0.007 eV (0.5%), a wider cell (where the site was the same) by 0.009 eV (0.7%), and more held layers by 0.07 eV (5.0%), where the percentages are of those energies' mean size. The film is taken to be this form of the crystal, though it may grow in another, or be amorphous.", "method": "Plane-wave PAW DFT in our DFT code. rev-vdW-DF2 made the structures and vibrations, from starts that learned potentials proposed, and r²SCAN+rVV10, optB88-vdW and RPBE are single points on those structures. optB88-vdW is close kin to rev-vdW-DF2, so their agreement shows little. RPBE has no dispersion, so it binds large fragments too weakly, to the slab and to each other. A star marks what is adsorbed. Energies are electronic, with no zero-point energy unless they say so. PET-MAD ran with D3 dispersion. The slab is Ni48Si24, with its lowest 32 atoms held, in a cell of 1.05 nm² by 25 Å, with a dipole correction. Its k-mesh is 2×2 shifted for structures and 3×3 for energies, which are extrapolated from a Gaussian smearing of 0.2 eV. Each energy had a search for lower electronic states. rev-vdW-DF2's also tested for a magnet, and the other methods have spin only where it found one. In a bond or a structure the slab's atoms are marked (s) and the layer's (l), and z is from the slab's highest atom under the layer alone. Atoms count as bonded within 1.22 times the sum of their covalent radii plus 0.1 Å, and hollows of different stacking aren't told apart. Wavenumbers are with the slab held still, so by the reduced mass the stretch of a bond to one of its atoms is too low, by up to about half where that atom is much the lighter. The layer is held still too, so the stretch of a heavy atom's bond to one of its light atoms can be several times too low. The layer serves as the surface. Its atoms stay near their places in the lowest arrangement found in which all touch the slab, and none of the slab's moves by over about 1.8 Å. Each energy is taken against that layer alone. Whatever the equation names is added to the whole layer. Whether such a layer would form, or last at a process's temperature, isn't tested here.", "the_layer_alone_in_rev-vdW-DF2": {"copies_by_their_bonds": {"Si to 2 Ni": 4, "Si to 3 Ni and 2 Si": 4, "Si to 2 Ni and 1 Si": 2, "Si to 3 Ni and 1 Si": 2, "Si to 1 Ni": 2}, "contacts_of_bonding_length_between_copies": {"Si–Si": 18}}, "known_errors": ["Against 9 binding energies of H, O and small molecules on Ru, Rh and Ir, derived from measurements, the mean absolute error was 0.33 eV (29% of the mean size) in rev-vdW-DF2, 0.49 (43%) in r²SCAN+rVV10, 0.33 (29%) in optB88-vdW and 0.29 (25%) in RPBE. In rev-vdW-DF2, all of them were too strong. RPBE's error is mostly that of NH₃ and two alkanes, which it binds too weakly or not at all. In rev-vdW-DF2, 7 differences between them of over 0.2 eV (0.61 on average) were 25% off, and 100% had the right sign. So rev-vdW-DF2 missed our pass mark (0.2 eV and 25%, with differences under 50% off and 85% right in sign). Trends between faces are barely tested. No measured case had a halogen, a precursor or a large ligand, or was on Mo or a compound.", "That check is of clean faces. Among spectators only two values were checked, water's binding among O on Ru and CO's barrier to burning among O on Rh (with 0.44 of a layer, against the measured 0.5), and the mean absolute error was 0.18 eV (20% of the mean size) in rev-vdW-DF2, 0.33 (37%) in r²SCAN+rVV10, 0.18 (21%) in optB88-vdW and 0.27 (30%) in RPBE. These are too few for a pass.", "A lower arrangement may exist. A fragment that is no step's reactant has seldom had such a start.", "Of 161 random states and tops on covered faces, a search twice as long from another seed found one lower by over 0.1 eV for 29 (18%), by 1.12 eV at most, and only a higher one for 25. It found one for 1 of the 2 that had none.", "In 14 random cases with no spin in the narrower cells, VASP's r²SCAN+rVV10 gave the saddles' heights over their two ends within 0.008 eV of this program's on average (1.0% of their mean size), and 0.04 eV at worst."], "search": "The learned potential PET-MAD relaxed 40 starts, and then 16 changes to the lowest. Another learned potential relaxed the lowest again, with more starts. DFT relaxed 2 of the proposed structures.", "reaction": "SiH4(g) + HI(g) → SiH2I* + 1.5 H2(g)", "its_energy_eV": {"covered": {"rev-vdW-DF2": -1.87, "r²SCAN+rVV10": -2.14, "optB88-vdW": -1.88, "RPBE": -1.13, "range": "1.01 eV, 58% of their mean size (0.27 eV without RPBE)", "signs": "agree"}, "clean": {"rev-vdW-DF2": -2.98, "r²SCAN+rVV10": -3.35, "optB88-vdW": -2.78, "RPBE": -2.1}}, "rise_from_the_clean_face_eV": {"rev-vdW-DF2": 1.12, "r²SCAN+rVV10": 1.21, "optB88-vdW": 0.9, "RPBE": 0.97, "range": "0.31 eV, 30% of their mean size (0.31 eV without RPBE)", "signs": "agree"}, "in_rev-vdW-DF2": {"bonded": "Si to 1 Si", "bonded_on_the_clean_face": "Si to 3 Ni; H to 1 Ni; I to 1 Ni", "bonds_to_the_slab_Å": {"Si1–Si(l)": [2.35]}, "own_bonds_Å": {"Si1–H2": 1.49, "Si1–H3": 1.49, "Si1–I4": 2.49}, "bader_charge_e": -0.05, "bader_charges_e": {"Si1": 1.72, "H2": -0.63, "H3": -0.63, "I4": -0.51}, "work_function_eV": {"the_layer_alone": 4.92, "with_it": 4.74}, "wavenumbers_cm-1": "20 31 57 92 277 337 427 593 694 887 2132 2154", "structure_Å": "Si1 0.00 0.00 3.65; H2 0.73 -1.27 3.92; H3 -1.06 0.21 4.68; I4 1.64 1.86 3.93; Si(l) -0.91 0.22 1.49"}, "doubts": ["Some of these results are doubtful; see the notes after them."], "notes_on_the_results": {"doubts": ["SiH2I* moves an atom of the slab or the layer by 0.82 Å, so it doesn't simply lie on the face as that was cut.", "SiH2I* on the clean face has a pose 0.11 eV lower in rev-vdW-DF2 that counts as broken, though its Si–I distance is only 3.35 Å, so its energy depends on where a bond is taken to end.", "In rev-vdW-DF2 1 of 6 starts of SiH2I* on the clean face didn't stay as they were. The lowest of those became SiH2* + I*, 0.11 eV below the given state, which may be short-lived."]}, "run_times": ["a search for a fragment's layers with the learned potential PET-MAD (97 atoms): 3,870 s on 16 vCPUs (AMD EPYC).", "anneals by molecular dynamics, and relaxations with a learned potential, and not DFT (86 atoms): 100 s on one shared H100.", "relaxations with a learned potential, and not DFT, 2 runs (86 to 90 atoms): 1 to 5 s each on one shared H100.", "rev-vdW-DF2 relaxation of a slab in our DFT code, 7 runs (86 to 90 atoms): 56 to 206 s each on 16 vCPUs (AMD EPYC, Intel Xeon).", "rev-vdW-DF2 single point on a slab in our DFT code, with a search for lower electronic states, 4 runs (86 to 90 atoms): 45 to 583 s each on 16 vCPUs (AMD EPYC, Intel Xeon).", "a search for a fragment's poses with the learned potential PET-MAD (90 atoms): 316 s on 16 vCPUs (Intel Xeon).", "r²SCAN+rVV10 single point on a slab in our DFT code, with a search for lower electronic states, 2 runs (86 to 90 atoms): 115 to 271 s each on 16 vCPUs (AMD EPYC, Intel Xeon).", "optB88-vdW single point on a slab in our DFT code, with a search for lower electronic states, 2 runs (86 to 90 atoms): 66 to 132 s each on 16 vCPUs (Intel Xeon).", "RPBE single point on a slab in our DFT code, with a search for lower electronic states, 2 runs (86 to 90 atoms): 58 to 94 s each on 16 vCPUs (AMD EPYC, Intel Xeon).", "rev-vdW-DF2 force constants of an adsorbate by finite differences in our DFT code (90 atoms): 413 s on 16 vCPUs (Intel Xeon)."]}